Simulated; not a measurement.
{"material": "amorphous SiO₂/largely crystalline HfO₂ with an oxide layer of 75% Zr and 25% Sn", "family": "dipole layers between amorphous silica and largely crystalline hafnia", "design": {"dopant": "Zr", "codopant": "Sn", "share": 25}, "added_cations_1e14_per_cm2": {"Sn": 1.81, "Zr": 5.44}, "method": "Learned potentials made this structure. NEP89 quenched the two films, and PET-MAD relaxed them, and then, with every mass set to 25 u, melted the middle of the stack at 5000 K, held it at 3200 K for 4.5 ps, cooled it to 1400 K in 9 ps and then to 100 K, and relaxed it. r²SCAN at 500 eV (PAW, Γ point, dipole correction) then relaxed it for up to 12 steps, towards 0.12 eV/Å. Atoms tagged 0 stayed where the potentials put them, and those tagged 2 moved as one body. The undoped stacks' and crystalline oxides' values were calculated beforehand in the DFT code, with the same PAW files. A threshold shift is the vacuum step of a blank, which is the same stack with a layer of HfO₂, less this stack's.", "check_against_measurements": "This method missed its check: for six elements, differences between mean shifts were 0.32 V off, where 0.25 was allowed and predicting no change gives 0.44. That supports a large change's direction, and not its size. The other quantities are unchecked. No measured shift was compared for Sn. No measured shift was compared for Zr.", "limits": "There is no silicon channel, gate metal or fixed charge, and the layer was put at the interface by hand. The potentials have no explicit long-range electrostatics. PET-MAD's energies favour large dipoles more than r²SCAN's do, so it probably exaggerates differences between layers. The slab's free faces can set its gap. The melt's height is fixed by an assumed volume for each oxide, which the added thickness mostly repeats.", "note": "This is one small glass. Its step scatters from glass to glass by 0.6 to 1.2 V, depending on the layer, so only the mean of many is a prediction. A state's shares are as the DFT code divides it among the atoms, and another division would give other shares.", "zero_of_the_shifts": "The blank only adds HfO₂ to HfO₂, which should shift nothing, yet its vacuum step lies 0.26 ± 0.05 V from that of the stack with no layer, for an unknown cause. So the zero of these shifts is unsure by about that much, and those from the blank were mostly more negative than the measured ones. This layer's mean shift is negative from the blank and positive from the stack with no layer, so the calculation doesn't show which way it moves a threshold.", "threshold_shift_of_all_cells_V": {"mean": -0.15, "standard_error": 0.069, "cells": 124, "mean_from_the_stack_with_no_layer": 0.107}, "r2SCAN": {"vacuum_step_hafnia_less_silica_eV": -2.232, "slab_gap_eV": 4.008, "highest_filled_state_shares": {"O": 0.96, "Si": 0.03, "Hf": 0.0, "Zr": 0.01, "Sn": 0.0}, "lowest_empty_state_shares": {"O": 0.55, "Si": 0.01, "Hf": 0.09, "Zr": 0.07, "Sn": 0.28}, "threshold_shift_V": 0.552, "largest_force_left_eV_per_angstrom": 0.111, "dopants": {"Sn": {"effective_coordination_number": 5.13, "oxygen_bond_angstrom": 2.037, "share_of_its_oxygens_on_Si": 0.4, "share_of_its_oxygens_on_Hf": 0.6}, "Zr": {"effective_coordination_number": 5.18, "oxygen_bond_angstrom": 2.076, "share_of_its_oxygens_on_Si": 0.33, "share_of_its_oxygens_on_Hf": 0.67}}, "Si_O_Si_bridges": 41, "oxygens_on_one_Si": 14, "O_O_bonds": 0}, "structure_from_the_learned_potentials": {"cell_angstrom": [10.5, 10.5, 29.0], "elements": "O O Si O O Si O Si Si O O O Si O O O O O O O O O O Si O O O O O Si Si O Si Si O O O O Si O O O O Si Si O Si Si Si O O Si Si O Si O O O Si O O O Si O Si O O Si O O O Si O O Hf O O O Hf O Hf O O O O O O Hf O O Hf O O O O O Hf O Hf O Hf O Hf O Hf Hf O Hf Hf Hf O Hf O O Hf O O Hf O Hf O Hf O O O O O O O O Hf Hf O Hf O O O O Hf O Hf O O O O Zr O O O Sn Zr Zr O O O O O Sn Zr Zr O O O O Zr O O O", "tags": "101110010000011110111100011001100101111000100010100000101101001000011010121221211211122112111121122211222212222121212122112212211112111222211212111111111111111111111111", "positions_angstrom": [[6.592, 6.658, 10.846], [4.267, 9.809, 8.67], [2.622, 0.763, 11.874], [10.419, 3.263, 13.709], [1.531, 1.911, 12.171], [1.011, 0.326, 6.623], [6.202, 9.382, 6.75], [8.631, 9.724, 12.083], [4.406, 6.244, 7.091], [1.91, 1.123, 5.521], [3.037, 5.492, 7.482], [6.726, 3.792, 5.062], [10.164, 8.204, 6.51], [1.031, 6.533, 9.959], [9.278, 0.348, 11.085], [1.862, 9.964, 12.444], [9.666, 2.899, 11.255], [7.624, 4.59, 7.48], [2.526, 8.551, 9.951], [7.798, 10.378, 13.319], [3.737, 3.541, 11.514], [2.666, 0.656, 10.253], [8.337, 10.475, 7.74], [10.288, 6.881, 9.051], [7.386, 8.302, 8.788], [2.102, 3.9, 9.273], [7.486, 8.982, 11.229], [5.408, 3.419, 7.344], [9.9, 5.67, 8.045], [2.142, 8.675, 13.342], [10.28, 4.438, 14.797], [10.489, 1.35, 7.328], [3.357, 1.663, 6.048], [2.592, 4.432, 10.71], [8.288, 2.269, 6.408], [1.295, 4.419, 11.699], [3.306, 5.913, 10.604], [5.505, 6.295, 18.211], [7.633, 7.716, 10.247], [9.252, 4.658, 5.558], [2.946, 2.609, 7.329], [0.332, 9.541, 5.897], [3.494, 8.867, 14.17], [2.288, 4.052, 7.657], [7.985, 3.82, 6.09], [8.599, 2.178, 9.044], [8.608, 1.809, 10.681], [4.647, 9.438, 7.129], [2.762, 9.963, 9.194], [0.233, 6.815, 5.875], [1.908, 10.267, 7.847], [6.268, 4.406, 8.333], [8.918, 1.454, 7.646], [4.84, 5.424, 5.726], [4.043, 3.825, 13.143], [10.433, 8.205, 8.124], [2.093, 7.417, 12.322], [6.379, 3.992, 9.869], [7.622, 9.087, 7.403], [9.106, 7.057, 10.155], [4.16, 0.255, 6.276], [5.475, 5.844, 8.3], [0.466, 3.105, 12.184], [4.175, 7.852, 6.882], [10.364, 5.351, 6.513], [8.543, 8.26, 6.35], [1.026, 4.237, 6.656], [2.278, 7.179, 10.738], [7.569, 4.617, 12.99], [4.233, 2.712, 5.132], [7.171, 1.793, 11.481], [5.255, 3.833, 5.747], [0.668, 4.348, 20.224], [6.696, 0.883, 23.878], [7.142, 2.539, 19.797], [6.7, 4.382, 23.888], [1.445, 0.881, 23.878], [5.038, 9.774, 18.461], [2.741, 9.623, 23.509], [3.932, 1.243, 16.722], [6.822, 6.324, 19.784], [9.467, 2.631, 22.119], [7.948, 0.772, 19.434], [2.905, 3.296, 14.129], [7.551, 8.992, 17.566], [9.138, 7.883, 23.93], [6.745, 6.129, 21.926], [6.669, 7.06, 16.489], [7.984, 6.309, 17.984], [6.741, 9.633, 21.921], [1.463, 6.238, 19.819], [0.29, 0.91, 20.358], [0.039, 9.568, 18.244], [5.463, 7.82, 20.197], [6.746, 2.639, 21.924], [6.332, 5.254, 15.786], [9.36, 7.841, 18.353], [1.493, 6.127, 21.926], [2.743, 2.627, 23.512], [6.697, 7.884, 23.88], [6.82, 9.682, 19.601], [8.962, 4.173, 15.804], [7.993, 9.629, 23.505], [4.213, 9.625, 22.119], [0.079, 0.881, 22.405], [7.994, 2.629, 23.509], [4.924, 8.031, 16.49], [7.994, 6.13, 23.511], [2.742, 6.124, 23.514], [0.078, 7.88, 22.405], [3.887, 7.877, 23.936], [0.716, 9.624, 16.3], [3.891, 4.375, 23.938], [1.025, 8.481, 14.53], [5.328, 7.877, 22.408], [1.92, 0.555, 15.554], [4.216, 6.127, 22.126], [1.481, 2.465, 19.797], [1.445, 7.876, 23.881], [0.082, 4.38, 22.409], [5.876, 4.488, 20.202], [4.06, 7.866, 18.453], [9.138, 0.877, 23.93], [9.465, 9.631, 22.113], [9.556, 10.492, 15.684], [3.886, 0.872, 23.932], [1.496, 2.637, 21.925], [8.025, 8.024, 19.95], [0.799, 2.737, 17.923], [2.6, 0.663, 19.384], [9.963, 4.24, 17.728], [5.332, 4.379, 22.412], [3.075, 5.9, 18.702], [4.379, 1.229, 18.663], [7.275, 1.828, 14.862], [4.218, 2.629, 22.125], [1.492, 9.628, 21.922], [9.141, 4.378, 23.932], [5.327, 0.877, 22.406], [0.147, 7.824, 20.212], [7.124, 3.821, 14.711], [1.449, 4.38, 23.887], [5.578, 0.939, 20.329], [9.466, 6.13, 22.122], [5.827, 2.685, 18.281], [6.167, 4.964, 11.637], [0.909, 4.252, 15.94], [2.598, 8.942, 17.291], [5.731, 10.312, 14.938], [9.629, 7.673, 14.4], [4.513, 4.405, 18.319], [1.335, 9.659, 19.782], [2.649, 8.08, 19.897], [0.1, 6.064, 18.308], [9.997, 7.841, 16.392], [7.702, 8.047, 14.982], [4.136, 0.852, 12.487], [7.659, 10.227, 15.445], [6.07, 1.103, 13.089], [2.368, 2.625, 15.925], [3.685, 3.864, 16.681], [3.389, 3.05, 19.366], [9.65, 8.63, 12.671], [4.682, 5.299, 13.036], [3.941, 9.809, 15.843], [10.136, 5.84, 14.051], [5.445, 3.01, 13.531], [8.558, 3.685, 18.992]]}, "structure_after_r2SCAN": {"cell_angstrom": [10.5, 10.5, 29.0], "elements": "O O Si O O Si O Si Si O O O Si O O O O O O O O O O Si O O O O O Si Si O Si Si O O O O Si O O O O Si Si O Si Si Si O O Si Si O Si O O O Si O O O Si O Si O O Si O O O Si O O Hf O O O Hf O Hf O O O O O O Hf O O Hf O O O O O Hf O Hf O Hf O Hf O Hf Hf O Hf Hf Hf O Hf O O Hf O O Hf O Hf O Hf O O O O O O O O Hf Hf O Hf O O O O Hf O Hf O O O O Zr O O O Sn Zr Zr O O O O O Sn Zr Zr O O O O Zr O O O", "tags": "101110010000011110111100011001100101111000100010100000101101001000011010121221211211122112111121122211222212222121212122112212211112111222211212111111111111111111111111", "positions_angstrom": [[6.617, 6.79, 10.909], [4.267, 9.809, 8.67], [2.691, 0.92, 11.788], [10.46, 3.448, 13.635], [1.576, 2.042, 12.096], [1.011, 0.326, 6.623], [6.202, 9.382, 6.75], [8.712, 9.9, 12.024], [4.406, 6.244, 7.091], [1.91, 1.123, 5.521], [3.037, 5.492, 7.482], [6.726, 3.792, 5.062], [10.164, 8.204, 6.51], [1.049, 6.584, 9.959], [9.356, 0.525, 11.049], [1.976, 10.093, 12.34], [9.743, 3.086, 11.174], [7.624, 4.59, 7.48], [2.481, 8.655, 9.955], [7.868, 10.567, 13.242], [3.859, 3.696, 11.477], [2.735, 0.79, 10.172], [8.337, 10.475, 7.74], [10.288, 6.881, 9.051], [7.386, 8.302, 8.788], [2.152, 3.924, 9.281], [7.596, 9.112, 11.176], [5.408, 3.419, 7.344], [9.9, 5.67, 8.045], [2.313, 8.823, 13.24], [10.295, 4.7, 14.629], [10.489, 1.35, 7.328], [3.357, 1.663, 6.048], [2.678, 4.542, 10.668], [8.288, 2.269, 6.408], [1.402, 4.56, 11.678], [3.361, 6.026, 10.518], [5.734, 6.772, 18.084], [7.683, 7.796, 10.259], [9.252, 4.658, 5.558], [2.946, 2.609, 7.329], [0.332, 9.541, 5.897], [3.654, 9.099, 14.06], [2.288, 4.052, 7.657], [7.985, 3.82, 6.09], [8.599, 2.178, 9.044], [8.68, 1.969, 10.668], [4.647, 9.438, 7.129], [2.773, 10.033, 9.182], [0.233, 6.815, 5.875], [1.908, 10.267, 7.847], [6.268, 4.406, 8.333], [8.918, 1.454, 7.646], [4.84, 5.424, 5.726], [4.1, 3.998, 13.11], [10.433, 8.205, 8.124], [2.227, 7.516, 12.294], [6.426, 4.056, 9.88], [7.622, 9.087, 7.403], [9.117, 7.064, 10.165], [4.16, 0.255, 6.276], [5.475, 5.844, 8.3], [0.537, 3.26, 12.121], [4.175, 7.852, 6.882], [10.364, 5.351, 6.513], [8.543, 8.26, 6.35], [1.026, 4.237, 6.656], [2.305, 7.26, 10.7], [7.592, 4.732, 13.074], [4.233, 2.712, 5.132], [7.257, 2.011, 11.491], [5.255, 3.833, 5.747], [0.968, 4.787, 19.991], [7.004, 1.349, 23.64], [7.379, 3.0, 19.55], [7.007, 4.849, 23.65], [1.752, 1.347, 23.64], [5.288, 10.226, 18.22], [3.048, 10.09, 23.271], [4.097, 1.642, 16.497], [7.076, 6.765, 19.584], [9.774, 3.097, 21.881], [8.197, 1.233, 19.177], [2.874, 3.536, 13.999], [7.75, 9.457, 17.327], [9.445, 8.349, 23.692], [7.052, 6.596, 21.688], [6.791, 7.333, 16.316], [8.198, 6.73, 17.779], [7.048, 10.099, 21.683], [1.755, 6.68, 19.586], [0.601, 1.36, 20.116], [0.226, 9.985, 18.021], [5.736, 8.305, 20.004], [7.053, 3.106, 21.686], [6.31, 5.425, 15.946], [9.613, 8.236, 18.184], [1.8, 6.593, 21.688], [3.05, 3.093, 23.274], [7.004, 8.35, 23.641], [7.068, 10.153, 19.361], [9.022, 4.477, 15.707], [8.3, 10.096, 23.266], [4.52, 10.092, 21.881], [0.386, 1.347, 22.166], [8.301, 3.095, 23.27], [5.087, 8.371, 16.331], [8.301, 6.596, 23.273], [3.049, 6.591, 23.276], [0.386, 8.346, 22.167], [4.194, 8.343, 23.698], [0.875, 9.945, 16.077], [4.198, 4.842, 23.7], [1.201, 8.665, 14.43], [5.634, 8.344, 22.17], [2.088, 0.865, 15.383], [4.523, 6.594, 21.887], [1.824, 2.913, 19.581], [1.752, 8.343, 23.643], [0.389, 4.846, 22.171], [6.159, 4.918, 19.957], [4.301, 8.308, 18.315], [9.445, 1.344, 23.692], [9.772, 10.097, 21.875], [9.736, 10.736, 15.386], [4.193, 1.338, 23.694], [1.803, 3.103, 21.687], [8.267, 8.482, 19.721], [1.069, 3.136, 17.717], [2.902, 1.105, 19.189], [10.22, 4.662, 17.547], [5.64, 4.846, 22.174], [3.34, 6.342, 18.454], [4.646, 1.686, 18.403], [7.421, 2.038, 14.887], [4.525, 3.096, 21.887], [1.799, 10.094, 21.684], [9.448, 4.844, 23.694], [5.634, 1.344, 22.168], [0.421, 8.272, 19.98], [7.125, 3.984, 14.793], [1.756, 4.846, 23.649], [5.844, 1.408, 20.082], [9.773, 6.596, 21.884], [6.111, 3.125, 17.972], [6.253, 5.063, 11.63], [0.968, 4.632, 15.743], [2.774, 9.366, 17.199], [5.866, 10.57, 14.821], [9.782, 7.916, 14.284], [4.816, 4.856, 17.913], [1.603, 10.106, 19.506], [2.908, 8.512, 19.753], [0.342, 6.485, 18.128], [10.161, 8.157, 16.24], [7.849, 8.25, 14.849], [4.205, 1.046, 12.404], [7.812, 10.49, 15.379], [6.129, 1.287, 13.028], [2.433, 2.943, 15.835], [3.755, 4.257, 16.45], [3.704, 3.5, 19.072], [9.786, 8.848, 12.575], [4.771, 5.456, 13.018], [4.078, 10.153, 15.68], [10.12, 6.069, 13.837], [5.45, 3.149, 13.614], [8.818, 4.135, 18.816]]}, "run_times": ["melt and quench of 2 cells with the learned potential PET-MAD, 64 runs (168 atoms): 4,384 to 7,392 s each on 4 vCPUs (AMD EPYC).", "r²SCAN relaxation, 128 runs (168 atoms): 112 to 1,447 s each on 16 vCPUs (AMD EPYC, Intel Xeon).", "HSE06 single point, 4 runs (168 atoms): 461 to 690 s each on 16 vCPUs (AMD EPYC, Intel Xeon)."]}